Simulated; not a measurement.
{"formula": "Tl3OsBr7", "space_group": "P1", "property": "band gap", "method": {"name": "HSE06, without phonons or spin–orbit coupling", "program": "dft", "known_error": "In our one test on a magnet of a 4d or 5d metal HSE06's gap was about 2 eV wider than the measured one, and in 44 magnetic insulators of 3d metals it missed by 0.7 eV on average."}, "notes": ["Whether the gap is direct is judged in the zone of the magnetic cell, which is twice as large as the crystal's primitive cell and folds its bands.", "Spin–orbit coupling, which is left out, may change this gap.", "The remaining notes are on the crystal's structure and ground state.", "The magnetic orders were compared without spin–orbit coupling, which is strong on Os, and can change which is lowest.", "r²SCAN+rVV10 can choose the wrong magnetic order, or give one to a crystal that really has none."], "caution": "The crystal's structure or ground state is in some doubt; see the notes after the results.", "structure": {"cell": {"a": 6.148, "b": 7.1, "c": 8.258, "alpha": 78.29, "beta": 72.78, "gamma": 77.83}, "sites": [["Tl", "1a", 0, 0, 0], ["Tl", "1a", 0.0531, 0.8658, 0.5559], ["Tl", "1a", 0.5187, 0.4048, 0.772], ["Os", "1a", 0.0265, 0.4382, 0.2769], ["Br", "1a", 0.0902, 0.3587, 0.5739], ["Br", "1a", 0.3134, 0.1473, 0.1857], ["Br", "1a", 0.3301, 0.6374, 0.1778], ["Br", "1a", 0.5368, 0.9479, 0.7818], ["Br", "1a", 0.7227, 0.238, 0.3741], ["Br", "1a", 0.7379, 0.7286, 0.3702], ["Br", "1a", 0.9593, 0.5149, 0.9819]], "relaxed_in": "r²SCAN+rVV10", "starting_structure": "a calculated one from the Alexandria database"}, "values": {"band_gap_eV": 1.29, "gap_type": "indirect", "least_direct_gap_eV": 1.36, "band_gap_with_spin_orbit_eV": null}, "ground_state": {"method": "r²SCAN+rVV10", "program": "dft", "energy_above_hull_meV_per_atom": 53, "band_gap_eV": 0.33, "band_gap_with_spin_orbit_eV": 0.34, "magnetic_order": "antiferromagnetic"}, "notes_on_the_results": {"notes": ["HSE06 with spin–orbit coupling isn't set up here for magnets. The change that the coupling makes in r²SCAN+rVV10 would leave a gap of 1.30 eV, but what it does to this partly filled shell there needn't hold in HSE06.", "The remaining notes are on the crystal's structure and ground state.", "The crystal's relaxation began in space group Cm with 11 atoms in the primitive cell, and didn't keep that symmetry."]}, "run_times": {"this_property": ["HSE06 single point with band energies (22 atoms, 16 k-points, bands at 6 k-points, spin-polarised): 2.6 min on 32 vCPUs (Intel Xeon)."]}}